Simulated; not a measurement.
{"formula": "VO(PO4)", "space_group": "P4/n", "property": "Seebeck coefficient against doping and temperature", "of": {"carriers": "electrons"}, "method": {"name": "Boltzmann equation at a constant relaxation time, on HSE06's bands with spin–orbit coupling, as our own script fitted them to its levels and r²SCAN's", "program": "The DFT code and BoltzTraP2 26.3.1"}, "notes": ["BoltzTraP2 interpolated the bands from 118 k-points that symmetry leaves distinct, and misses further points near the edges by about 1 meV.", "Each mass is that of one parabolic band with as many electrons and the same conductivity or Seebeck coefficient.", "The values without an axis are for grains of all orientations side by side.", "While one sign of carrier conducts, the coefficient depends on how the relaxation time changes with energy, and not on its length. The second set of values has scattering in proportion to the density of states, which in doped crystals missed measurements by more, nearly always falling short, and sometimes had the wrong sign.", "Doping only moves the Fermi level in the static crystal's bands, which is crude at 10²¹ per cm³. Phonon drag and polarons are left out, and whether the crystal can be so doped or so heated isn't calculated.", "The remaining notes are on the crystal's structure and ground state.", "The gap in r²SCAN+rVV10 is typically 20 to 30% too narrow, by our tests."], "caution": "Some of these results are doubtful; see the notes after them.", "values": {"net_doping_per_cm3": [1e+18, 1e+19, 1e+20, 1e+21], "seebeck_coefficient_microvolt_per_K": {"300 K": [-696, -498, -302, -126], "600 K": [-783, -585, -387, -196], "900 K": [-823, -624, -426, -230]}, "seebeck_coefficient_with_scattering_by_density_of_states_microvolt_per_K": {"300 K": [-634, -436, -242, -70], "600 K": [-723, -524, -327, -136], "900 K": [-775, -577, -379, -184]}, "seebeck_coefficient_by_axis_microvolt_per_K": {"a": {"300 K": [-697, -499, -303, -128], "600 K": [-786, -588, -390, -199], "900 K": [-826, -628, -430, -233]}, "c": {"300 K": [-689, -491, -295, -116], "600 K": [-764, -566, -368, -173], "900 K": [-798, -600, -402, -203]}}, "conductivity_over_relaxation_time_1e18_per_ohm_m_s": {"300 K": [0.0094, 0.094, 0.92, 8.2], "600 K": [0.0065, 0.065, 0.64, 5.8], "900 K": [0.0046, 0.046, 0.45, 4.2]}, "conductivity_over_relaxation_time_by_axis_1e18_per_ohm_m_s": {"a": {"300 K": [0.012, 0.12, 1.2, 10], "600 K": [0.0083, 0.083, 0.82, 7.5], "900 K": [0.0059, 0.059, 0.59, 5.5]}, "c": {"300 K": [0.0045, 0.045, 0.44, 3.8], "600 K": [0.0028, 0.028, 0.28, 2.4], "900 K": [0.0018, 0.018, 0.18, 1.6]}}, "fermi_level_above_the_conduction_band_bottom_eV": {"300 K": [-0.15, -0.09, -0.02, 0.06], "600 K": [-0.36, -0.24, -0.12, 0.01], "900 K": [-0.6, -0.42, -0.24, -0.05]}, "conductivity_mass_in_electron_masses": {"300 K": [3.0, 3.0, 3.0, 3.5], "600 K": [4.3, 4.3, 4.4, 4.9], "900 K": [6.2, 6.2, 6.2, 6.7]}, "seebeck_mass_in_electron_masses": {"300 K": [4.8, 4.8, 4.8, 4.8], "600 K": [4.7, 4.7, 4.7, 4.6], "900 K": [4.3, 4.3, 4.3, 4.1]}, "highest_power_factor_over_relaxation_time_1e10_W_per_m_K2_s": {"300 K": 13, "600 K": 22, "900 K": 22}, "doping_at_that_power_factor_per_cm3": {"300 K": 7e+20, "600 K": 1e+21, "900 K": 1e+21}, "seebeck_coefficient_at_that_power_factor_microvolt_per_K": {"300 K": -154, "600 K": -196, "900 K": -230}, "gap_of_these_bands_eV": 3.1}, "structure": {"origin_choice": 2, "cell": {"a": 6.16, "c": 4.156}, "sites": [["V", "2c", 0.25, 0.25, 0.1235], ["P", "2a", 0.25, 0.75, 0], ["O", "2c", 0.25, 0.25, 0.7458], ["O", "8g", 0.0486, 0.7272, 0.7845]], "relaxed_in": "r²SCAN+rVV10", "starting_structure": "a calculated one from the Materials Project"}, "ground_state": {"method": "r²SCAN+rVV10", "program": "dft", "energy_above_hull_meV_per_atom": 21, "magnetic_order": "none"}, "notes_on_the_results": {"notes": ["The bands are r²SCAN's, corrected by a fit to HSE06's own levels at 39 k-points. Near the edges the fit misses a point that is left out of it by about 1 meV, on average.", "The bands have a gap of 3.10 eV, against a gap of 1.84 eV in r²SCAN with spin–orbit coupling.", "Within 0.3 eV of their bottom, the conduction bands have minima at M (one valley, shared by 2 bands). Valleys with a barrier of under 15 meV between them count as one.", "The highest power factor is sought among the dopings of 10¹⁷ to 10²¹ per cm³ that give the coefficient the carriers' own sign, and leave the Fermi level within 0.5 eV of the gap. At 600 and 900 K it is still rising at one of those limits.", "The remaining notes are on the crystal's structure and ground state.", "The crystal lies 21 meV per atom above another structure of this formula, one from the Materials Project in space group P4/n too but with its atoms arranged differently."], "on_the_method": {"known_error": "In our only tests with gaps over 1 eV in r²SCAN, on three oxides and TiCoSb, whose gaps reach 2.2 eV, it fell short of all 14 measured coefficients, typically by a third."}}, "run_times": {"this_property": ["r²SCAN single point, 2 runs (14 atoms): 7 s (54 k-points) and 11 s (216 k-points) on 4 vCPUs (AMD EPYC).", "r²SCAN single point with band energies, 2 runs (14 atoms, 54 k-points): 6 s (bands at 6 k-points) and 12 s (bands at 67 k-points) on 4 vCPUs (AMD EPYC).", "r²SCAN+SOC single point with band energies, 3 runs (14 atoms, 54 k-points): from 8 s (bands at 39 k-points) to 23 s (bands at 119 k-points) on 16 vCPUs (AMD EPYC), summing to 39 s.", "Gaussian-process model of a hybrid's correction to the bands, 3 runs: 1 to 2 s each on 4 vCPUs (AMD EPYC), summing to 5 s.", "HSE06+SOC single point with band energies, 2 runs (14 atoms, 36 k-points, light settings): 71 s (bands at 18 k-points) and 85 s (bands at 12 k-points) on 16 vCPUs (AMD EPYC).", "BoltzTraP2, band interpolation and Boltzmann transport (14 atoms, 11 bands, 118 irreducible k-points): 6 s on 4 vCPUs (AMD EPYC).", "BoltzTraP2, band interpolation and search for valleys (14 atoms, 11 bands, 118 irreducible k-points): 3 s on 4 vCPUs (AMD EPYC).", "Together these used 55 vCPU-minutes."]}}